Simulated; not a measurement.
{"formula": "SrBiO3", "space_group": "P2_1/c", "property": "a calculation that gave no result", "of": {"calculation": "a search for hops in a learned potential", "settings": {"ion": "O", "by": "interstitial"}}, "method": {"name": "a search for hops in a learned potential, for the crystal as relaxed in r²SCAN", "program": "UPET 0.3.1, and the DFT code"}, "notes": ["The remaining notes are on the crystal's structure and ground state.", "With spin–orbit coupling a gap in r²SCAN is usually too narrow, so it needn't be nearer the real one than the gap without."], "caution": "Some of these results are doubtful; see the notes after them.", "structure": {"cell": {"a": 5.947, "b": 6.128, "c": 10.363, "beta": 124.94}, "sites": [["Sr", "4e", 0.2366, 0.0502, 0.7507], ["Bi", "2a", 0, 0, 0], ["Bi", "2d", 0.5, 0, 0.5], ["O", "4e", 0.1298, 0.2154, 0.4413], ["O", "4e", 0.2345, 0.6932, 0.4476], ["O", "4e", 0.3419, 0.0417, 0.2376]], "relaxed_in": "r²SCAN", "starting_structure": "a measured one from the Crystallography Open Database"}, "ground_state": {"method": "r²SCAN", "program": "dft", "energy_above_hull_meV_per_atom": 0, "magnetic_order": "none"}, "notes_on_the_results": {"notes": ["No barrier is given for interstitial O, since the search in the learned potential failed to reach the saddle of a hop that may decide the barrier, and a second search, in PET-OMat, gave no sound path either. So DFT had no sound path to calculate. The search ran in the learned potential PET-MAD, in a supercell of 80 atoms that repeats every 11.9 Å, with the crystal's lattice held. The interstitial and its saddles were then relaxed again in a cell of 320 atoms (17.1 Å), whose energies are given. The potential has no notion of charge. The interstitial can rest in several forms. Form A is at (0.08, 0.06, 0.48), with 1 O at 1.46 Å. Form B, which is 0.05 eV higher, is at (0.47, 0.14, 0.28), with 1 O at 1.47 Å. Form C, which is 0.08 eV higher, is at (0.57, 0.13, 0.02), with 1 O at 1.45 Å. Form D, which is 0.11 eV higher, is a pair of O atoms 1.43 Å apart that share one O1 site. Energies are counted from the interstitial's lowest form. The interstitial's lowest hops are one from form A to form D, in which 2 atoms move together, by 0.78 and 0.76 Å, with its saddle at 0.21 eV (0.38 in the smaller cell); one from form D to form D, in which 3 atoms move together, by 2.39, 0.78 and 0.78 Å, at 0.76 eV in the smaller cell; one from form C to form D, in which 3 atoms move together, by 2.95, 2.46 and 0.78 Å, at 0.78 eV (0.98 in the smaller cell); one from form B to form B, in which 2 atoms move together, by 2.72 and 0.89 Å, at 0.88 eV in the smaller cell; one from form C to form D, in which 3 atoms move together, by 2.67, 1.07 and 0.80 Å, at 1.00 eV in the smaller cell. A saddle that is given only for the smaller cell couldn't be followed into the larger. Of 40 candidate hops, 11 were followed to a saddle. As the potential relaxes them, without DFT, the hops that it followed to a saddle cross the crystal along b at 0.88 eV, which is at best an upper limit. That figure doesn't count as a value. Halfway along, and roughly relaxed by the potential in the smaller cell, one hop whose saddle wasn't reached lies at 0.24 eV. The search broke down there, so that is no result. Its band had its highest image at 11.89 eV when given up, which is no result either. The search was then repeated with PET-OMat as the potential. As the potential relaxes them, without DFT, the hops that it followed to a saddle cross the crystal along [201] at 0.67 eV, which is at best an upper limit. That figure doesn't count as a value. Halfway along, and roughly relaxed by the potential in the smaller cell, 2 hops whose saddles weren't reached lie at 0.21 eV and 0.25 eV. The search broke down there, so that is no result. Their bands had their highest images at 16.80 eV and 6.28 eV when given up, which is no result either. Every barrier, place, length and energy here, but the perfect crystal's, comes from structures that the learned potential relaxed and DFT didn't. Fixed settings of the search for hops, unless a run says otherwise: BFGS relaxes the defect's forms to 0.015 eV/Å or for 150 steps, whichever comes first. A band starts with 5 to 9 images between its ends, and has springs of 1 eV/Å² and the improved tangent. FIRE moves it to 0.3 eV/Å or for 25 steps, and then, with its top image climbing and looser limits for the others, to 0.04 eV/Å or for 80 steps. A band that passes a resting place is split there. A top image that hasn't settled is then moved on its own, by BFGS. A hop is given up if its ends relax to other places, if over 0.12 eV/Å is left on its top image, or if an atom jumps over 2.2 Å between images. In a larger cell BFGS relaxes each form and saddle to 0.01 eV/Å or for 110 steps, with a saddle kept from moving along its band. Any band still running 120 minutes into the search is stopped, and so is any relaxation at 180 minutes. Within one search, any second potential only recalculates the energies, with no atom moved, and its figures aren't given here.", "In hindsight, the atoms don't move in step in the hop whose moves are 2.67, 1.07 and 0.80 Å, though they're said to move together. At the top of its path, at least one of them has under a third of the fastest one's pace, for the length of its move.", "The remaining notes are on the crystal's structure and ground state.", "Learned potentials relaxed some other structures of this formula and put them higher, and DFT didn't calculate them, so one may still be lower.", "At its size, the gap in r²SCAN is typically 20 to 40% too narrow, by our tests, and can be under half the real one."]}, "run_times": {"this_calculation": ["The learned potential PET-MAD, relaxations and nudged elastic bands for an interstitial's hops (81 atoms, at least 11 paths, minima and saddles relaxed again with 321 atoms): 88 min on 16 vCPUs (Intel Xeon).", "The learned potential PET-OMat, relaxations and nudged elastic bands for an interstitial's hops (81 atoms, at least 13 paths, minima and saddles relaxed again with 321 atoms): 63 min on 16 vCPUs (AMD EPYC).", "Together these used 40 vCPU-hours."]}}